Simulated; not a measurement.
{"formula": "Mn2ZnAs2", "space_group": "C2", "property": "the gap and the moments in a hybrid functional", "method": {"name": "a hybrid functional, starting from the crystal as relaxed in r²SCAN", "program": "dft", "settings": {"hybrid": "PBE0"}, "run_in": "PBE0", "as_run": ["The DFT code calculated the crystal as relaxed in r²SCAN, with no atom moved and in its magnetic order, in PBE0, which has 25% exact exchange at every range, with the rest of exchange and correlation from PBE."], "in_general": "Bands and any moments are made self-consistent in the hybrid from the ground state's magnetic order, with atoms held and without spin–orbit coupling. The less a crystal screens, the more exact exchange it needs. In our tests against 125 nonmagnetic solids' measured gaps, HSE06 was mostly nearer where PBE0 gave under 5 eV, which averaged 0.5 too wide. PBE0 was nearer above. Beyond 6.5 eV both fell short. The DFT code gives the levels and the moments, and our own scripts find the band edges among them.", "caveats": ["This follows a structure of 1991, with all the Zn in octahedra. The real crystal may have Zn and Mn mixed."]}, "notes": ["The DFT code calculated the crystal as relaxed in r²SCAN, with no atom moved and in its magnetic order, in PBE0, which has 25% exact exchange at every range, with the rest of exchange and correlation from PBE."], "values": {"band_gap_by_PBE0_in_eV": 1.71}, "structure": {"cell": {"a": 6.626, "b": 4.449, "c": 6.719, "beta": 100.05}, "sites": [["Mn", "4c", 0.1672, 0, 0.3729], ["Zn", "2a", 0, 0.2421, 0], ["As", "4c", 0.2207, 0.013, 0.7603]], "relaxed_in": "r²SCAN", "starting_structure": "a calculated one from the Materials Project"}, "notes_on_the_results": {"notes": ["Band gap (PBE0): 1.71 eV, indirect. The least direct gap is 1.85 eV. That is in the zone of the magnetic cell, which is twice as large as the crystal's primitive cell and folds its bands. r²SCAN's own gap is 0.62 eV, and its least direct gap is 0.71 eV.", "Moments in PBE0: Mn 4.16 (3.95 before) μB, with a net moment of 0.00 μB per formula unit."]}, "run_times": {"this_calculation": ["PBE0 single point (10 atoms, 50 k-points, spin-polarised): 30 s on 16 vCPUs (Intel Xeon).", "PBE0 single point with band energies (10 atoms, 50 k-points, bands at 10 k-points, spin-polarised): 1.7 min on 16 vCPUs (AMD EPYC).", "Together these used 35 vCPU-minutes."]}}